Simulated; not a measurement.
{"formula": "Zn2SeS", "space_group": "R3m", "property": "piezoelectric response", "method": {"name": "r²SCAN, from the Berry phases and stresses of strained cells, the Born charges and the vibrations at Γ, at 0 K", "program": "dft", "known_error": "In our tests of r²SCAN on three crystals like wurtzite, d₃₃ was 2 to 20% from the measured one, and a soft crystal's coefficients, or those whose electrons' and atoms' parts largely cancel, can be much further off."}, "notes": ["The coefficients are the independent ones of one domain, in Voigt's notation, with x along a and y in the plane of a and b. e is for a held strain, and d for a free crystal.", "The remaining notes are on the crystal's structure and ground state.", "The gap in r²SCAN is typically 20 to 30% too narrow, by our tests."], "caution": "Some of these results are doubtful; see the notes after them.", "values": {"largest_longitudinal_e_C_per_m2": 0.08, "largest_longitudinal_d_pC_per_N": 0.8, "largest_shear_d_pC_per_N": 1.2, "size_of_hydrostatic_d_pC_per_N": 0.2, "largest_longitudinal_g_mV_m_per_N": 10.3, "largest_thickness_coupling_k2_percent": 0.1, "largest_shear_thickness_coupling_k2_percent": 0.1, "largest_clamped_film_e31f_C_per_m2": 0.06, "largest_harvesting_figure_GPa": 0.0, "e_C_per_m2": {"e15": -0.03, "e22": -0.04, "e31": -0.02, "e33": 0.08}, "d_pC_per_N": {"d15": -0.7, "d22": -0.4, "d31": -0.3, "d33": 0.8}, "elastic_constants_GPa": {"C11": 123, "C12": 49.0, "C13": 41.1, "C33": 133, "C44": 28.2, "C14": -11.9}}, "structure": {"cell": {"a": 3.908, "c": 19.163}, "sites": [["Zn", "3a", 0, 0, 0], ["Zn", "3a", 0, 0, 0.4926], ["Se", "3a", 0, 0, 0.6207], ["S", "3a", 0, 0, 0.1216]], "relaxed_in": "r²SCAN", "starting_structure": "a calculated one from the Materials Project"}, "ground_state": {"method": "r²SCAN", "program": "dft", "energy_above_hull_meV_per_atom": 13, "magnetic_order": "none"}, "notes_on_the_results": {"notes": ["The longitudinal e is largest in size along c, at +0.08 C/m². Of that, −0.78 comes from the electrons with the atoms held, and +0.86 from the atoms' shifts, to which the vibration at 210 cm⁻¹ (59% Se and 41% Zn, by kinetic energy) gives +0.55.", "A plate's most nearly longitudinal thickness vibration has a coupling k² of up to 0.1%, with the plate's normal along c. Along it, the static permittivity with the cell held is 9.0, and the stiffness against stretching is 133 GPa. A shear thickness vibration's k² is up to 0.1%, with the normal along (x, y, z) = (0.00, 0.59, 0.81). Its motion is along (x, y, z) = (0.00, 0.81, −0.59), with an e of 0.06 C/m² in size and a stiffness at zero field of 45.4 GPa. The static permittivity along that normal is 9.1.", "In a film that its substrate holds in the plane, the transverse coefficient e₃₁,f, which is the charge on its faces for a stretch in the plane, is up to 0.06 C/m² in size, with the film's normal along (x, y, z) = (0.00, −0.82, 0.57). With that normal, e₃₁,f is +0.06 C/m² for a stretch along (x, y, z) = (0.00, 0.57, 0.82), against −0.05 for one across that. Of the +0.06, −0.68 comes from the electrons with the atoms held, and +0.74 from the atoms' shifts. The harvesting figure e₃₁,f²/ε is under 0.1 GPa.", "In size, the largest longitudinal d is 0.8 pC/N, along c. The largest voltage coefficient g of a plate with electrodes on its faces, which is d over the free crystal's permittivity, both along its normal, is 10.3 mV m/N, along c. The largest shear coefficient of any cut is 1.2 pC/N in size, with the field along (x, y, z) = (0.00, 0.57, 0.82), and the shear in a plane that contains the field. The hydrostatic coefficient, which is the polarisation that an equal pressure on all sides gives, is 0.2 pC/N in size. For a field along the polar axis, in whichever sense gives the larger result, the least of the three principal strain coefficients is −0.3 pC/N. That is no further from zero than its error of 0.8 pC/N, so its sign isn't settled.", "No total e here reaches 0.1 C/m², and two programs' values can differ by 0.02 C/m², so e and the figures that follow from it are rough."]}, "run_times": {"this_property": ["r²SCAN DFPT Γ-point phonons, permittivity and Born charges with their ground state (4 atoms, 196 k-points, 196-point k-mesh for the density and further k-points of its own for the field's response): 41 s on 4 vCPUs (AMD EPYC).", "r²SCAN single point with Berry-phase polarisation, 5 runs (4 atoms, 7×7×7 k-mesh): 11 to 20 s each on 4 vCPUs (AMD EPYC), summing to 81 s.", "Together these used 8.1 vCPU-minutes."]}}